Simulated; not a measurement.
{"formula": "Eu9MgB20O41S2", "space_group": "P6_3/m", "property": "a calculation that gave no result", "of": "relaxed structure and ground state", "method": {"name": "vdW-DF2", "program": "VASP 6.6.1", "in_general": "The crystal is relaxed with density functional theory in VASP, a plane-wave PAW code, using vdW-DF2, a nonlocal van der Waals functional, with spin. DFT starts from a learned potential's guess (PET-MAD or PET-OMat) where that lies near the starting structure, and from the starting structure too where the guess goes far. A few collinear magnetic orders are tried wherever a moment survives, and the relaxation keeps the starting symmetry unless such an order lowers it. All this is at 0 K, for perfectly ordered crystals, without zero-point energy, spin–orbit coupling or a Hubbard U. VASP gives the energies, forces and stresses, and our own optimiser moves the atoms and the cell, with the stress corrected for the finite cutoff."}, "notes": ["Its times may leave out other runs that it had begun."], "structure": {"relaxed_in": null, "starting_structure": "a measured one from the Crystallography Open Database", "before_relaxation": {"space_group": "P6_3/m", "cell": {"a": 8.271, "c": 24.919}, "sites": [["Eu", "6h", 0.0898, 0.3155, 0.25], ["Eu", "12i", 0.1081, 0.7729, 0.6038], ["Mg", "2b", 0, 0, 0], ["B", "4f", "1/3", "2/3", 0.5313], ["B", "12i", 0.1357, 0.5019, 0.6999], ["B", "12i", 0.1386, 0.7328, 0.0377], ["B", "12i", 0.1447, 0.628, 0.1318], ["O", "4f", "1/3", "2/3", 0.5886], ["O", "6h", 0.4254, 0.3911, 0.25], ["O", "12i", 0.0259, 0.3968, 0.6538], ["O", "12i", 0.0858, 0.8592, 0.0527], ["O", "12i", 0.1127, 0.5926, 0.0728], ["O", "12i", 0.1796, 0.6971, 0.6939], ["O", "12i", 0.1845, 0.4806, 0.1484], ["O", "12i", 0.2042, 0.734, 0.5132], ["S", "4e", 0, 0, 0.1711]]}}, "notes_on_the_results": {"notes": ["It was stopped before it finished."]}, "run_times": {"this_calculation": ["The learned potential PET-OMat, first guess at the structure, which DFT may not use (146 atoms): 31 s on 4 vCPUs (AMD EPYC).", "VASP, vdW-DF2 single point, unfinished (146 atoms, 9 k-points, spin-polarised, light settings): 10 h on 32 vCPUs (AMD EPYC).", "VASP, vdW-DF2 single point (146 atoms, 9 k-points, spin-polarised, light settings): 85 min on 32 vCPUs (AMD EPYC).", "The learned potential PET-OMat, finite-difference Hessian to precondition DFT's relaxation (146 atoms): 29 s on 4 vCPUs (Intel Xeon).", "VASP, vdW-DF2 relaxation, unfinished (146 atoms, 9 k-points, spin-polarised): 10 h on 32 vCPUs (AMD EPYC).", "Together these used 686 vCPU-hours."]}}